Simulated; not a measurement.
{"formula": "CrSnO4", "space_group": "P2_1/c", "property": "infrared spectrum", "method": {"name": "r²SCAN+U (U = 1 eV on Cr), from the harmonic vibrations at Γ and the Born charges, with those charges from Berry phases, and with the electronic permittivity in HSE06", "program": "dft", "known_error": "In our tests of r²SCAN on 200 measured infrared and Raman lines of 41 crystals, half of the frequencies were within 1.6% and nine in ten within 7%, soft ones worst, but no intensity was compared with a measurement; none of those tests was on a magnet."}, "notes": ["In our tests HSE06's electronic permittivity was 5% below the measured one in MnO, and 7 to 25% below PBEsol+U's in four oxides.", "By symmetry, the optical modes are 6Ag + 6Bg, seen in Raman spectra alone; and 11Au + 10Bu, seen in infrared spectra alone.", "Only a few kinds of bond are examined in naming a mode's motion, so it may also stretch others.", "The lines are at their harmonic, transverse frequencies. Stability away from Γ wasn't calculated. Intensities are areas, averaged over directions and for a mole of the formula as it's written. A relative one has the largest as 100, and is null where symmetry forbids the line. Brackets give the direction of the field that is absorbed. Only the main shares of the kinetic energy are given.", "The values leave out spin–orbit coupling.", "The remaining notes are on the crystal's structure and ground state.", "r²SCAN+U can choose the wrong magnetic order, or give one to a crystal that really has none."], "caution": "Some of these results are doubtful; see the notes after them.", "values": {"infrared_active_lines": 21, "strongest_line_cm-1": 466, "its_intensity_km_per_mol": 1155, "total_intensity_km_per_mol": 8687, "highest_polar_longitudinal_frequency_cm-1": 807, "lines": [{"frequency_cm-1": 134, "symmetry": "Au (∥ b)", "relative_intensity": 5, "raman_active": false, "kinetic_energy": "Sn 84%"}, {"frequency_cm-1": 145, "symmetry": "Bu (⊥ b)", "relative_intensity": 27, "raman_active": false, "kinetic_energy": "Sn 66%, O 17%, Cr 16%"}, {"frequency_cm-1": 147, "symmetry": "Ag", "relative_intensity": null, "raman_active": true, "kinetic_energy": "O 100%"}, {"frequency_cm-1": 176, "symmetry": "Bu (⊥ b)", "relative_intensity": 9, "raman_active": false, "kinetic_energy": "Cr 52%, Sn 40%"}, {"frequency_cm-1": 177, "symmetry": "Au (∥ b)", "relative_intensity": 0, "raman_active": false, "kinetic_energy": "Sn 62%, Cr 23%"}, {"frequency_cm-1": 201, "symmetry": "Au (∥ b)", "relative_intensity": 3, "raman_active": false, "kinetic_energy": "Cr 60%, Sn 33%"}, {"frequency_cm-1": 248, "symmetry": "Bu (⊥ b)", "relative_intensity": 94, "raman_active": false, "kinetic_energy": "O 72%"}, {"frequency_cm-1": 249, "symmetry": "Au (∥ b)", "relative_intensity": 58, "raman_active": false, "kinetic_energy": "O 85%"}, {"frequency_cm-1": 288, "symmetry": "Bg", "relative_intensity": null, "raman_active": true, "kinetic_energy": "O 100%"}, {"frequency_cm-1": 299, "symmetry": "Ag", "relative_intensity": null, "raman_active": true, "kinetic_energy": "O 100%"}, {"frequency_cm-1": 317, "symmetry": "Au (∥ b)", "relative_intensity": 67, "raman_active": false, "kinetic_energy": "O 63%, Sn 22%, Cr 15%"}, {"frequency_cm-1": 319, "symmetry": "Bu (⊥ b)", "relative_intensity": 41, "raman_active": false, "kinetic_energy": "O 78%"}, {"frequency_cm-1": 361, "symmetry": "Bu (⊥ b)", "relative_intensity": 7, "raman_active": false, "kinetic_energy": "Cr 57%, Sn 29%"}, {"frequency_cm-1": 362, "symmetry": "Au (∥ b)", "relative_intensity": 4, "raman_active": false, "kinetic_energy": "Cr 64%, Sn 20%, O 16%"}, {"frequency_cm-1": 371, "symmetry": "Bu (⊥ b)", "relative_intensity": 37, "raman_active": false, "kinetic_energy": "Cr 42%, Sn 29%, O 29%"}, {"frequency_cm-1": 400, "symmetry": "Au (∥ b)", "relative_intensity": 2, "raman_active": false, "kinetic_energy": "Cr 64%, O 25%"}, {"frequency_cm-1": 422, "symmetry": "Bg", "relative_intensity": null, "raman_active": true, "kinetic_energy": "O 100%"}, {"frequency_cm-1": 437, "symmetry": "Bg", "relative_intensity": null, "raman_active": true, "kinetic_energy": "O 100%", "motion": "stretches Cr–O"}, {"frequency_cm-1": 451, "symmetry": "Ag", "relative_intensity": null, "raman_active": true, "kinetic_energy": "O 100%"}, {"frequency_cm-1": 466, "symmetry": "Bu (⊥ b)", "relative_intensity": 100, "raman_active": false, "kinetic_energy": "O 64%, Cr 35%", "motion": "stretches Cr–O"}, {"frequency_cm-1": 476, "symmetry": "Bg", "relative_intensity": null, "raman_active": true, "kinetic_energy": "O 100%", "motion": "stretches Sn–O"}, {"frequency_cm-1": 487, "symmetry": "Ag", "relative_intensity": null, "raman_active": true, "kinetic_energy": "O 100%", "motion": "stretches Cr–O"}, {"frequency_cm-1": 513, "symmetry": "Au (∥ b)", "relative_intensity": 30, "raman_active": false, "kinetic_energy": "O 86%", "motion": "stretches Cr–O"}, {"frequency_cm-1": 518, "symmetry": "Au (∥ b)", "relative_intensity": 43, "raman_active": false, "kinetic_energy": "O 97%", "motion": "stretches Sn–O"}, {"frequency_cm-1": 521, "symmetry": "Bu (⊥ b)", "relative_intensity": 88, "raman_active": false, "kinetic_energy": "O 88%", "motion": "stretches Cr–O"}, {"frequency_cm-1": 584, "symmetry": "Bu (⊥ b)", "relative_intensity": 67, "raman_active": false, "kinetic_energy": "O 83%", "motion": "stretches Sn–O"}, {"frequency_cm-1": 591, "symmetry": "Au (∥ b)", "relative_intensity": 44, "raman_active": false, "kinetic_energy": "O 82%, Cr 17%", "motion": "stretches Cr–O"}, {"frequency_cm-1": 612, "symmetry": "Ag", "relative_intensity": null, "raman_active": true, "kinetic_energy": "O 100%", "motion": "stretches Sn–O"}, {"frequency_cm-1": 614, "symmetry": "Bg", "relative_intensity": null, "raman_active": true, "kinetic_energy": "O 100%", "motion": "stretches Cr–O"}, {"frequency_cm-1": 657, "symmetry": "Ag", "relative_intensity": null, "raman_active": true, "kinetic_energy": "O 100%", "motion": "stretches Sn–O and Cr–O"}, {"frequency_cm-1": 706, "symmetry": "Bu (⊥ b)", "relative_intensity": 15, "raman_active": false, "kinetic_energy": "O 93%", "motion": "stretches Sn–O"}, {"frequency_cm-1": 715, "symmetry": "Au (∥ b)", "relative_intensity": 11, "raman_active": false, "kinetic_energy": "O 93%", "motion": "stretches Sn–O"}, {"frequency_cm-1": 759, "symmetry": "Bg", "relative_intensity": null, "raman_active": true, "kinetic_energy": "O 100%", "motion": "stretches Sn–O"}]}, "structure": {"cell": {"a": 5.484, "b": 4.6, "c": 5.497, "beta": 111.43}, "sites": [["Cr", "2a", 0, 0, 0], ["Sn", "2d", 0.5, 0, 0.5], ["O", "4e", 0.1345, 0.2089, 0.3377], ["O", "4e", 0.339, 0.6743, 0.6371]], "relaxed_in": "r²SCAN+U (U = 1 eV on Cr)", "starting_structure": "a calculated one from the Alexandria database"}, "ground_state": {"method": "r²SCAN+U", "program": "dft", "energy_above_hull_meV_per_atom": 69, "magnetic_order": "ferromagnetic"}, "notes_on_the_results": {"notes": ["The second strongest line, at 248 cm⁻¹, is 94% as strong as the strongest, so a small error could make them change places.", "The Born charges, as means over directions and each element's atoms, are 5.48 for Cr, 4.93 for Sn and −2.60 for O. A line's dipole needn't follow from the mean Born charges, since their principal values run from 4.40 to 7.33 for Cr, from 4.03 to 5.85 for Sn and from −5.01 to −1.28 for O.", "The remaining notes are on the crystal's structure and ground state.", "In our tests on oxides of tetravalent or pentavalent Cr, so narrow a gap in r²SCAN with a U was typically a quarter of HSE06's. So it may be several times too narrow, though the only one that we could set against measurement was too wide."]}, "run_times": {"this_property": ["r²SCAN+U finite-difference Γ-point phonons with their ground state (12 atoms, 288 k-points, spin-polarised): 4.0 min on 16 vCPUs (AMD EPYC).", "r²SCAN+U single point with Berry-phase polarisation, 19 runs (12 atoms, 392 k-points, spin-polarised): 10 to 63 s each on 16 vCPUs, summing to 14 min.", "HSE06 single point (12 atoms, 64 k-points, spin-polarised): 1.9 min on 16 vCPUs (Intel Xeon).", "HSE06 DFPT permittivity and Born charges with their ground state (12 atoms, 64 k-points, further k-points of its own for the field's response, spin-polarised): 4.8 min on 32 vCPUs (Intel Xeon).", "Together these used 8.0 vCPU-hours."]}}